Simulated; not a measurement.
{"formula": "Y2Fe9Al8", "space_group": "R-3m", "property": "Bader charges", "method": {"name": "r²SCAN, with Bader's analysis of the density", "program": "our DFT code", "known_error": "In our tests on over 100 crystals, our DFT code's and VASP's mean charges of an element differed by 0.01 e in the median, and by about 0.3 e at most, in perchlorates, where our DFT code's match a calculation with all the electrons."}, "notes": ["Sites are numbered by element in the order of the structure's list, and are given only where an element's atoms differ by 0.05 e or more.", "A Bader charge is not an oxidation state: in a salt it's usually smaller, and in an alloy it also counts how the atoms share the space.", "Our own script averages the atoms' charges, and gives any maximum of the density on a bond between two like atoms of a non-metal or metalloid to those atoms.", "Electrons between the atoms, as in an electride, count as an atom's unless the density has a maximum there.", "The remaining notes are on the crystal's structure and ground state.", "r²SCAN puts the magnetic metals Cr, Fe and Co too low in energy beside many of their compounds, so one that has been made can seem unstable, most of all where that element is among its competing phases.", "r²SCAN can give a metal moments that are too large, or that the real one lacks, and can choose the wrong order."], "values": {"mean_charges_e": {"Y": 1.57, "Fe": -1.16, "Al": 0.91}, "charges_of_unlike_sites_e": {"Fe1": -1.63, "Fe2": -0.92, "Al1": 0.86, "Al2": 0.92}, "mean_basin_volumes_Å3": {"Y": 14.8, "Fe": 17.7, "Al": 11.1}}, "structure": {"cell": {"a": 8.723, "c": 12.625}, "sites": [["Y", "6c", 0, 0, 0.3571], ["Fe", "9d", 0.5, 0, 0.5], ["Fe", "18h", 0.1665, 0.8335, 0.1716], ["Al", "6c", 0, 0, 0.1173], ["Al", "18f", 0.312, 0, 0]], "relaxed_in": "r²SCAN", "starting_structure": "a guess, made by putting other elements into another crystal's structure, and relaxing or resizing it with learned potentials"}, "ground_state": {"method": "r²SCAN", "program": "our DFT code", "energy_above_hull_meV_per_atom": 11, "magnetic_order": "ferromagnetic"}, "run_times": {"this_property": ["Our DFT code, r²SCAN single point with Bader charges (19 atoms, 400 k-points, spin-polarised): 64 s on 16 vCPUs (Intel Xeon)."]}}